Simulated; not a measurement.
{"formula": "Ti5Nb5As6", "space_group": "Amm2", "property": "relaxed structure and formation energy", "method": {"name": "r²SCAN", "program": "dft", "known_error": "On compounds other than oxides and halides in our tests, it missed measured formation enthalpies by 0.06 eV per atom and volumes by 1.6% on average. Its competing phases and elements may have used any of our builds. Put on one zero, their energies agreed within 0.13 meV per atom in nine of ten, but about one magnetic run in fifty ended in another state."}, "notes": ["A learned potential took the relaxation's first steps, and DFT finished it. No distortion of lower symmetry was looked for, except any that an order of spins or orbitals brings, so the crystal may be unstable against one.", "The hull is built from a list of measured and predicted phases of these elements, in the same method. Most of those were relaxed by a learned potential and then loosely by DFT, which in a few left the potential's cell as it was.", "In our tests the cohesive energies of 22 transition metals missed by 0.4 eV per atom on average, and a compound carries its elements' errors in proportion.", "The states at the Fermi level are averaged over about 0.1 eV.", "A label such as Ti1 counts that element's sites, in the structure's order.", "The formation energy is relative to ω-Ti (lower in r²SCAN than its usual form), bcc Nb and black As (not its usual form).", "Our list of phases has no other structure of this formula, so none was compared."], "values": {"formation_energy_eV_per_atom": -0.787, "energy_above_hull_meV_per_atom": 58, "cohesive_energy_eV_per_atom": 5.34, "band_gap_eV": 0.0, "states_at_fermi_level_per_eV_per_atom": 0.57, "unenhanced_sommerfeld_coefficient_mJ_per_K2_per_mol_of_atoms": 1.34, "density_g_per_cm3": 7.43, "volume_Å3_per_atom": 16.11, "magnetic_order": "none", "dimensions_of_bonding": 3, "is_polar": true, "nearest_neighbours_Å": {"Ti–As": 2.52, "Ti–Ti": 2.56, "Nb–As": 2.58}, "neighbours": {"Ti1": "5 As (2 at 2.52, 1 at 2.64 and 2 at 2.78 Å), 4 Ti at 3.10 Å and 6 Nb (4 at 3.18 and 2 at 3.51 Å)", "Ti2": "3 Ti (1 at 2.56, 1 at 2.62 and 1 at 3.10 Å), 6 As at 2.65 to 2.71 Å and 5 Nb at 3.08 to 3.34 Å", "Nb1": "5 As (2 at 2.64, 1 at 2.78 and 2 at 2.84 Å), 6 Nb (2 at 2.98 and 4 at 3.21 Å) and 4 Ti at 3.25 Å", "Nb2": "5 As at 2.58 to 2.79 Å, 5 Ti (2 at 3.08, 2 at 3.10 and 1 at 3.51 Å) and 5 Nb (2 at 3.20, 2 at 3.21 and 1 at 3.47 Å)", "Nb3": "5 As at 2.63 to 2.87 Å, 4 Nb (1 at 2.83, 1 at 2.98 and 2 at 3.20 Å) and 6 Ti (2 at 3.18, 2 at 3.32 and 2 at 3.34 Å)", "As1": "4 Nb (2 at 2.60 and 2 at 2.84 Å), 5 Ti (1 at 2.64 and 4 at 2.68 Å) and 2 As at 3.06 Å", "As2": "3 Nb (2 at 2.63 and 1 at 2.78 Å), 6 Ti (4 at 2.66 and 2 at 2.78 Å) and 2 As at 3.06 Å", "As3": "5 Ti (1 at 2.52, 2 at 2.69 and 2 at 2.71 Å), 4 Nb (1 at 2.58, 1 at 2.69 and 2 at 2.86 Å) and 2 As at 3.07 Å", "As4": "5 Nb at 2.64 to 2.87 Å, 4 Ti (2 at 2.65 and 2 at 2.66 Å) and 2 As at 3.07 Å"}, "lowest_mixture_of_other_formulas": [{"formula": "Nb2As", "space_group": "Pnnm", "share_of_atoms": 0.469, "formation_energy_eV_per_atom": -0.64, "structure_is_by_analogy": true}, {"formula": "Ti3As2", "space_group": "Pnma", "share_of_atoms": 0.469, "formation_energy_eV_per_atom": -1.021, "structure_is_by_analogy": true}, {"formula": "TiAs", "space_group": "P6_3/mmc", "share_of_atoms": 0.062, "formation_energy_eV_per_atom": -1.06, "structure_is_from": "the Materials Project"}], "energy_above_that_mixture_meV_per_atom": 58}, "structure": {"cell": {"a": 5.18, "b": 13.062, "c": 7.619}, "sites": [["Ti", "2a", 0, 0, 0], ["Ti", "8f", 0.2467, 0.1674, 0.2337], ["Nb", "2b", 0.5, 0, 0.4991], ["Nb", "4d", 0, 0.133, 0.6003], ["Nb", "4e", 0.5, 0.1084, 0.8431], ["As", "2a", 0, 0, 0.3472], ["As", "2b", 0.5, 0, 0.1342], ["As", "4d", 0, 0.1882, 0.9256], ["As", "4e", 0.5, 0.2012, 0.5318]], "relaxed_in": "r²SCAN", "before_relaxation": {"source": "a calculated one from the Alexandria database", "space_group": "Amm2", "cell": {"a": 5.212, "b": 13.102, "c": 7.632}, "sites": [["Ti", "2a", 0, 0, 0], ["Ti", "8f", 0.2472, 0.1674, 0.2367], ["Nb", "2b", 0.5, 0, 0.5019], ["Nb", "4d", 0, 0.1313, 0.6047], ["Nb", "4e", 0.5, 0.1101, 0.8481], ["As", "2a", 0, 0, 0.3475], ["As", "2b", 0.5, 0, 0.1377], ["As", "4d", 0, 0.1895, 0.9299], ["As", "4e", 0.5, 0.2013, 0.5351]]}}, "notes_on_the_results": {"notes": ["Through its 5 As, Ti1 shares faces with 4 Ti, edges with 6 Nb, and corners with 10 Ti (Ti–As–Ti 124 to 143°) and 6 Nb. Through its 6 As, Ti2 shares faces with 3 Ti and 5 Nb, edges with 3 Ti, and corners with 8 Ti (Ti–As–Ti 124 to 148°) and 10 Nb. Through their 5 As, Nb1 and Nb3 each share faces with 4 Ti, edges with 2 Ti and 4 Nb, and corners with 8 Ti and 8 Nb (Nb–As–Nb 65 to 147°). Through its 5 As, Nb2 shares faces with 4 Ti, edges with 6 Nb, and corners with 11 Ti and 5 Nb (Nb–As–Nb 84 to 137°).", "No lower state came from starting with parallel spins."]}, "run_times": {"relaxation_and_ground_state": ["The learned potential PET-MAD, first guess at the structure, which DFT may not use (16 atoms): 14 s on 4 vCPUs (AMD EPYC).", "r²SCAN single point, 2 runs (16 atoms): 48 s (120 k-points, light settings) and 66 s (45 k-points, spin-polarised) on 4 vCPUs (Intel Xeon).", "r²SCAN single point, 3 runs (16 atoms): from 15 s (120 k-points, spin-polarised, light settings) to 42 s (360 k-points) on 16 vCPUs (Intel Xeon), summing to 76 s.", "r²SCAN relaxation (16 atoms, 175 k-points, 8 steps): 52 s on 16 vCPUs (Intel Xeon).", "r²SCAN single point with band energies (16 atoms, 168 k-points, bands at 166 k-points): 91 s on 16 vCPUs (Intel Xeon).", "Together these used 67 vCPU-minutes."]}}